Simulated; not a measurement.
{"reaction": "[Fe(NH₂OH)₂(H₂O)₄]³⁺ + NH₂OH ⇌ [Fe(NH₂OH)₃(H₂O)₃]³⁺ + H₂O", "what": "Binding of NH₂OH, to give Fe(III) with 3 × hydroxylamine, at a net charge of +3", "ligand": {"name": "hydroxylamine", "as_a_neutral_molecule": "NH₂OH", "SMILES_without_its_movable_protons,_and_with_its_donors_numbered": "[NH2:1][O-:2]"}, "about": "An equilibrium in water at 25 °C and infinite dilution, of the sort that decides what wet etches, cleans and polishes dissolve and keep in solution. A complex here has one central atom, and is given in its lowest form found, with whatever number of bound waters that has. Ions and ligands are crossed to fill series, so many of these species would really precipitate, polymerise or react further, or form too slowly to be seen, and none of that is considered.", "series": ["Binding of NH₂OH, to give M(III) with 3 × hydroxylamine, at a net charge of +3", "Binding of L, with a charge of 0, to give Fe(III) with 3 × L, at a net charge of +3", "Binding of NH₂OH, to give Fe(III) with n × hydroxylamine, at a net charge of +3"], "method": {"solvent": "There are two models of the water, both inside a continuum. The fuller one gives each solute 12 explicit outer waters, beyond any that are bound to its centre. The other has no outer waters. The continuum has no hydrogen bonds, and hydrates small or highly charged ions too weakly, so without outer waters a reaction that neutralises charge is often too favourable by many powers of ten.", "structures": "The learned potential OrbMol-v2, with a cheap continuum and corrections from DFT, searched the number of bound waters, the donors, the protons' places, the shape and the conformation. The lowest forms were then relaxed in B3LYP-D4 by PySCF, in C-PCM water with SMD's radii, with def2-SVP on H to F, def2-TZVP on heavier atoms (less the main groups' f functions), and diffuse functions on N, chalcogens and halogens. They were ranked by their free energy in ωB97M-V, the main method, less 8 kJ/mol for each bound water, which is our estimate of its gain from outer waters. The lowest was given outer waters, as were any close second and any likely form with one or two more bound waters, which may last only among outer ones. The lowest of those was then taken, by that method and the potential's vibrations, or by DFT's own where those were in doubt. It's used in every method. The model with no outer waters uses the form from which that cluster was begun, which needn't be its own lowest. Except under its clusters, a species is described below as it is with no outer waters.", "outer_waters": "The learned potential searched about 250 arrangements of the outer waters on that form, and B3LYP-D4 relaxed the whole of the likeliest cluster in which the solute keeps its protons and ligands. Its vibrations are from one-sided differences of DFT's forces, less the potential's estimate of their anharmonic error. A solute X has the chemical potential of X(H₂O)₁₂, less that of (H₂O)₁₂ at a twelfth of the liquid's concentration. One minimum so stands for the liquid's many arrangements. Bound waters may come off as it relaxes, which leaves more than 12 outer ones, and those further ones are subtracted at water's own chemical potential. The solute's conformation isn't searched again among the waters, so it may keep an inner hydrogen bond that they would really open. A free ligand, or an ion with only water's ligands, usually has the mean of two or three independent searches. Any CCSD(T) value with outer waters is ωB97M-V's, plus what CCSD(T) changes in the reaction without them, in which each proton is for this counted as H₃O⁺ less H₂O. There is none if a species has another form among the waters.", "free_energies": "All methods share the terms for nuclear motion: a rigid rotor with B3LYP-D4's unscaled harmonic vibrations, from differences of its forces, with Grimme's free-rotor entropy for modes under about 100 cm⁻¹. Small imaginary wavenumbers, which waters' nearly free turns often give, count as real. The terms include the spin's multiplicity and the symmetry number, which for a complex and its clusters is that of its donors on the nearest ideal polyhedron, halved if it's chiral and its ligand isn't. A linear complex has the whole molecule's, if that is larger. Other forms, conformers and orbital degeneracy aren't counted. Solutes are at 1 mol/L, and water is the pure liquid.", "stand_ins": "So it searched again, with a closed-shell element standing in for the centre, for the forms of [Fe(NH₂OH)₂(H₂O)₄]³⁺, and for the forms of [Fe(NH₂OH)₃(H₂O)₃]³⁺. DFT relaxed both results with the real element, and the second was taken if it was clearly lower or a new form.", "energies": "Final energies are single points by PySCF, in the def2-TZVPD basis with density fitting, in SMD's continuum of water at 25 °C, with SMD18's radii for Br and I and at least 2 Å for each metal. Elements past Kr have def2's scalar-relativistic core potentials, and there is no other relativity, no spin–orbit coupling and no counterpoise correction. The second continuum is C-PCM, with 1.2 times the van der Waals radii (1.32 Å for H, and at least 2.4 Å for metals) and no surface tensions. The values in a vacuum are on the same structures. There most ions with two or more negative charges don't bind their last electrons, which only the basis holds in. Open shells are unrestricted. Several fillings of the centre's open shell were tried where its levels lie close.", "water": "With outer waters, a water molecule's chemical potential is the step from (H₂O)₁₂ to (H₂O)₁₃, by the means of about 16 searches of each. Without them, it's that of one molecule in the continuum, at 55.34 mol/L.", "properties": "Charges, spins and Wiberg's bond orders are of ωB97M-V's orbitals in SMD, in intrinsic atomic orbitals that are built on the free atoms' Hartree–Fock orbitals. The frontier levels are that calculation's too, where the lowest empty one is often a diffuse state, and the dipole is about the centre of mass.", "tests": "Of 464 species that were searched again with twice the starts, 13 came out over 14 kJ/mol lower with outer waters, which is 2.5 powers of ten in a constant, and 13 as much higher. The largest fall was 25 kJ/mol. Of 925 searches of outer waters on ions that had several, 1 ended over 25 kJ/mol above their middle one, or the lower of two. Such a stray is left out, but wouldn't be noticed in a complex with a ligand, which nearly always has only one. In 189 reactions with no outer waters, ωB97M-V/def2-QZVPPD was 2.9 kJ/mol from the main method on average (4.2% of their free energies' mean size). In 189 reactions with no outer waters, ωB97M-V by Psi4 was 0.9 kJ/mol from the main method on average (1.3% of their free energies' mean size).", "runs": "The runs below include those on rival forms, whose warnings needn't apply to the forms that are used."}, "results": [{"model": "with 12 outer waters", "equation": "[Fe(NH₂OH)₂(H₂O)₄]³⁺ + NH₂OH ⇌ [Fe(NH₂OH)₃(H₂O)₃]³⁺ + H₂O", "known_error": "Against 553 binding constants that were measured, or follow from measured constants, ωB97M-V's values with 12 outer waters were 2.5 powers of ten off on average (50% of their mean size), with a mean error of +1.8. The other methods' average misses were: PBE0-D3(BJ) 3.3, r²SCAN-D4 2.9, CCSD(T) 2.5 (on 131). Between like-charged cases that differ only in the ion or the ligand, the 2741 changes were off by 67% of their measured mean size, and 92% of the 1754 of a power of ten or more had the right sign. Within one oxidation state, the 2708 changes were off by 67% of their measured mean size, and 92% of the 1736 of a power of ten or more had the right sign. The check of ωB97M-V, whose marks were 2 powers of ten, 50% and 85%, was missed. For the 270 with a ligand that we class, like this one, as binding by one donor, the mean error was +0.3, with a standard deviation of 1.9. For the 19 with this ion, the mean error was +2.4, with a standard deviation of 4.2. Too few have this case's charges or this ligand to give an error for those.", "scatter": "Independent searches of one solute's outer waters scatter by about 6 kJ/mol, which here is a standard deviation of about 1.5 in the value.", "log₁₀ K of binding": {"ωB97M-V": 5.2, "PBE0-D3(BJ)": 5.5, "r²SCAN-D4": 5.4}, "agreement": "The 3 methods agree in sign, and span 0.3, or 6% of ωB97M-V's value. They share the structures and the model of the water, whose errors aren't in that spread."}, {"model": "with no outer waters", "equation": "[Fe(NH₂OH)₂(H₂O)₄]³⁺ + NH₂OH ⇌ [Fe(NH₂OH)₃(H₂O)₃]³⁺ + H₂O", "known_error": "Against 553 binding constants that were measured, or follow from measured constants, ωB97M-V's values with no outer waters were 9.3 powers of ten off on average (185% of their mean size), with a mean error of +9.3. The other methods' average misses were: PBE0-D3(BJ) 10.0, r²SCAN-D4 10.1, LC-ωPBE-D3(BJ) 10.4, CCSD(T) 9.1 (on 188). Between like-charged cases that differ only in the ion or the ligand, the 2741 changes were off by 121% of their measured mean size, and 93% of the 1754 of a power of ten or more had the right sign. Within one oxidation state, the 2708 changes were off by 120% of their measured mean size, and 93% of the 1736 of a power of ten or more had the right sign. The check of ωB97M-V, whose marks were 2 powers of ten, 50% and 85%, was missed. For the 270 with a ligand that we class, like this one, as binding by one donor, the mean error was +6.9, with a standard deviation of 5.1. For the 19 with this ion, the mean error was +18.2, with a standard deviation of 9.7. Too few have this case's charges or this ligand to give an error for those.", "log₁₀ K of binding": {"ωB97M-V": 5.7, "PBE0-D3(BJ)": 6.7, "r²SCAN-D4": 6.9, "LC-ωPBE-D3(BJ)": 6.6}, "agreement": "The 4 methods agree in sign, and span 1.2, or 21% of ωB97M-V's value. They share the structures and the model of the water, whose errors aren't in that spread.", "in_another_continuum": {"ωB97M-V in C-PCM": 7.0}}], "free_energy's_parts_kJ_per_mol": {"ωB97M-V energy in a vacuum": -88.4, "ωB97M-V SMD solvation": 34.2, "B3LYP-D4 nuclear motion, with spin and symmetry": 21.6, "total with no outer waters": -32.6, "ωB97M-V change to the model with outer waters": 3.0, "total with 12 outer waters": -29.6}, "species": [{"species": "[Fe(NH₂OH)₂(H₂O)₄]³⁺", "spin": "sextet", "spins_tried": ["sextet"], "ωB97M-V_⟨S²⟩": 8.756, "coordination_number": 6, "shape": "octahedral", "opposite_each_other": ["H₂O and H₂O", "H₂O and O on N of NH₂OH", "H₂O and O on N of NH₂OH"], "bonds_to_the_centre": [{"donor": "O on N of NH₂OH", "B3LYP-D4_lengths_Å": [1.924, 1.94], "ωB97M-V_bond_orders": [0.48, 0.44]}, {"donor": "H₂O", "B3LYP-D4_lengths_Å": [2.083, 2.09, 2.109, 2.138], "ωB97M-V_bond_orders": [0.21, 0.22, 0.21, 0.18]}], "ωB97M-V_charges_e": {"Fe": 1.91, "NH₂OH, on average": 0.28, "H₂O, on average": 0.13}, "ωB97M-V_spin_on_the_centre": 4.31, "the_ligands'_movable_protons_are_on": {"amine N": 2}, "most_positive_proton": {"on": "O", "ωB97M-V_charge_e": 0.451, "B3LYP-D4_bond_length_Å": 0.973}, "ωB97M-V_levels_eV": {"highest filled": -11.239, "lowest empty": -1.767}, "ωB97M-V_dipole_D": 6.1, "ωB97M-V_SMD_solvation_energy_kJ_per_mol": -1799.4, "B3LYP-D4_zero_point_energy_kJ_per_mol": 492.4, "symmetry_number": 2, "searched": {"relaxations by the learned potential": 880, "constitutions ranked by DFT": 103, "forms that DFT began to relax": 18}, "other_forms": [{"form": "[Fe(NH₂OH)₂(H₂O)₅]³⁺", "spin": "sextet", "shape": "capped octahedral", "donors": {"O on N of NH₂OH": 2, "H₂O": 5}, "the_ligands'_movable_protons_are_on": {"amine N": 2}, "free_energy_above_it_with_no_outer_waters_kJ_per_mol": {"ωB97M-V": 36.0, "PBE0-D3(BJ)": 41.7, "r²SCAN-D4": 31.0, "LC-ωPBE-D3(BJ)": 45.3}}], "its_clusters_with_outer_waters": [{"hydrogen_bonds_given_to_the_outer_waters": 12, "hydrogen_bonds_taken_from_them": 3, "ωB97M-V_charge_on_them_e": 0.74, "B3LYP-D4_bonds_to_the_centre_Å": {"O on N of NH₂OH": [1.942, 1.976], "H₂O": [2.071, 2.078, 2.092, 2.125]}, "ωB97M-V_chemical_potential_less_that_with_no_outer_waters_kJ_per_mol": -61.0}]}, {"species": "NH₂OH", "spin": "singlet", "the_ligands'_movable_protons_are_on": {"O on N": 1}, "most_positive_proton": {"on": "O", "ωB97M-V_charge_e": 0.421, "B3LYP-D4_bond_length_Å": 0.969}, "ωB97M-V_most_negative_donor's_charge_e": -0.55, "ωB97M-V_levels_eV": {"highest filled": -10.035, "lowest empty": 1.509}, "ωB97M-V_dipole_D": 0.78, "ωB97M-V_SMD_solvation_energy_kJ_per_mol": -21.9, "B3LYP-D4_zero_point_energy_kJ_per_mol": 104.1, "symmetry_number": 1, "searched": {"relaxations by the learned potential": 132, "constitutions ranked by DFT": 2, "forms that DFT began to relax": 3}, "its_clusters_with_outer_waters": [{"hydrogen_bonds_given_to_the_outer_waters": 2, "hydrogen_bonds_taken_from_them": 2, "ωB97M-V_charge_on_them_e": -0.06, "ωB97M-V_chemical_potential_less_that_with_no_outer_waters_kJ_per_mol": 6.5}, {"hydrogen_bonds_given_to_the_outer_waters": 2, "hydrogen_bonds_taken_from_them": 2, "ωB97M-V_charge_on_them_e": -0.05, "ωB97M-V_chemical_potential_less_that_with_no_outer_waters_kJ_per_mol": 9.8}, {"hydrogen_bonds_given_to_the_outer_waters": 1, "hydrogen_bonds_taken_from_them": 2, "ωB97M-V_charge_on_them_e": -0.06, "ωB97M-V_chemical_potential_less_that_with_no_outer_waters_kJ_per_mol": 15.2}]}, {"species": "[Fe(NH₂OH)₃(H₂O)₃]³⁺", "spin": "sextet", "spins_tried": ["sextet", "doublet"], "ωB97M-V_⟨S²⟩": 8.756, "coordination_number": 6, "shape": "octahedral", "opposite_each_other": ["H₂O and O on N of NH₂OH", "H₂O and O on N of NH₂OH", "H₂O and O on N of NH₂OH"], "bonds_to_the_centre": [{"donor": "O on N of NH₂OH", "B3LYP-D4_lengths_Å": [1.971, 1.973, 1.974], "ωB97M-V_bond_orders": [0.4, 0.4, 0.39]}, {"donor": "H₂O", "B3LYP-D4_lengths_Å": [2.113, 2.113, 2.115], "ωB97M-V_bond_orders": [0.19, 0.19, 0.19]}], "ωB97M-V_charges_e": {"Fe": 1.9, "NH₂OH, on average": 0.25, "H₂O, on average": 0.12}, "ωB97M-V_spin_on_the_centre": 4.3, "the_ligands'_movable_protons_are_on": {"amine N": 3}, "most_positive_proton": {"on": "O", "ωB97M-V_charge_e": 0.447, "B3LYP-D4_bond_length_Å": 0.973}, "ωB97M-V_levels_eV": {"highest filled": -11.103, "lowest empty": -1.527}, "ωB97M-V_dipole_D": 9.88, "ωB97M-V_SMD_solvation_energy_kJ_per_mol": -1756.2, "B3LYP-D4_zero_point_energy_kJ_per_mol": 542.8, "symmetry_number": 3, "searched": {"relaxations by the learned potential": 1320, "constitutions ranked by DFT": 140, "forms that DFT began to relax": 27}, "other_forms": [{"form": "[Fe(NH₂OH)₃(H₂O)₃]³⁺", "spin": "doublet", "shape": "octahedral", "donors": {"O on N of NH₂OH": 3, "H₂O": 3}, "the_ligands'_movable_protons_are_on": {"amine N": 3}, "free_energy_above_it_with_no_outer_waters_kJ_per_mol": {"ωB97M-V": 63.7, "PBE0-D3(BJ)": 97.8, "r²SCAN-D4": 58.9, "LC-ωPBE-D3(BJ)": 58.0}}], "B3LYP-D4_harmonic_wavenumbers_cm⁻¹": "25i 65 67 80 98 102 114 119 128 134 140 153 167 171 188 208 233 240 267 268 305 307 312 366 390 395 409 421 425 450 610 620 625 1078 1078 1082 1195 1196 1198 1204 1204 1208 1504 1516 1521 1568 1569 1572 1573 1575 1576 1582 1590 1592 3262 3273 3274 3399 3399 3400 3447 3447 3448 3730 3731 3734 3807 3808 3809", "B3LYP-D4_atoms_Å": "Fe 0.000 0.000 0.000; N -1.666 2.297 0.577; O -0.349 1.867 0.534; H -1.834 2.848 1.433; H -1.880 2.894 -0.239; N -2.218 -1.262 1.383; O -1.892 -0.494 0.276; H -2.446 -2.228 1.098; H -3.040 -0.864 1.863; N 0.725 0.489 2.765; O 0.479 -0.514 1.842; H 0.248 0.277 3.656; H 1.738 0.571 2.952; O 0.657 -1.934 -0.543; O -0.531 0.241 -2.033; O 1.920 0.681 -0.561; H -2.310 1.480 0.570; H -1.421 -1.291 2.051; H 0.378 1.402 2.408; H 0.832 -2.563 0.177; H 0.115 -2.409 -1.196; H -0.125 0.987 -2.506; H -1.479 0.262 -2.248; H 2.191 1.559 -0.240; H 2.666 0.083 -0.383", "its_clusters_with_outer_waters": [{"hydrogen_bonds_given_to_the_outer_waters": 11, "hydrogen_bonds_taken_from_them": 3, "ωB97M-V_charge_on_them_e": 0.63, "B3LYP-D4_bonds_to_the_centre_Å": {"O on N of NH₂OH": [2.011, 2.011, 2.017], "H₂O": [2.054, 2.072, 2.088]}, "ωB97M-V_chemical_potential_less_that_with_no_outer_waters_kJ_per_mol": -56.6}], "the_first_cluster's_B3LYP-D4_atoms_Å": "Fe 0.000 0.000 0.000; N -0.954 2.439 1.333; O 0.103 1.921 0.586; H -0.616 2.671 2.302; H -1.353 3.277 0.855; N -1.484 -0.825 2.423; O -1.632 -0.288 1.149; H -1.585 -1.873 2.408; H -2.184 -0.417 3.059; N 2.032 0.467 2.039; O 1.127 -0.489 1.593; H 2.061 0.448 3.082; H 2.958 0.272 1.612; O 0.165 -1.922 -0.705; O -1.294 0.401 -1.568; O 1.636 0.441 -1.220; H -1.695 1.720 1.416; H -0.532 -0.612 2.773; H 1.703 1.404 1.737; H 1.006 -2.413 -0.517; H -0.608 -2.557 -0.615; H -1.389 1.360 -1.862; H -2.186 -0.007 -1.488; H 1.726 1.407 -1.437; H 2.505 0.117 -0.860; O -1.313 2.907 -2.376; H -1.707 3.483 -1.684; H -0.347 3.066 -2.280; O -3.432 -1.126 -0.688; H -4.376 -0.919 -0.614; H -3.016 -0.831 0.156; O 1.347 3.079 -1.536; H 0.956 2.989 -0.639; H 2.024 3.795 -1.494; O 3.750 -0.631 0.040; H 3.471 -1.577 -0.006; H 4.659 -0.599 -0.294; O 2.521 -3.093 -0.044; H 2.834 -3.915 -0.452; H 2.257 -3.318 0.881; O -1.316 -3.599 2.266; H -1.657 -4.188 2.956; H -0.333 -3.567 2.385; O 1.369 -3.071 2.418; H 1.837 -3.173 3.261; H 1.325 -2.097 2.245; O 1.458 0.535 4.778; H 0.936 -0.216 5.101; H 2.105 0.715 5.479; O -0.004 2.791 3.930; H 0.503 2.013 4.255; H 0.581 3.550 4.069; O 3.249 5.068 -1.567; H 2.967 5.902 -1.160; H 4.072 4.840 -1.106; O -1.932 -3.500 -0.428; H -2.626 -2.815 -0.534; H -1.847 -3.637 0.542; O -2.159 4.501 -0.220; H -3.105 4.634 -0.051; H -1.779 5.395 -0.244"}], "run_times": ["a search by a learned potential (OrbMol-v2, with a cheap continuum), with single points by B3LYP-D4 in C-PCM water in PySCF (26 atoms): 460 s on 16 vCPUs (AMD EPYC).", "relaxation of the likeliest forms by B3LYP-D4 in C-PCM water, in PySCF, 5 runs (25 to 28 atoms): 349 to 1,646 s each on 16 vCPUs (AMD EPYC, Intel Xeon).", "a search by a learned potential (OrbMol-v2, with a cheap continuum), with single points and forces by B3LYP-D4 in C-PCM water in PySCF, 6 runs (26 to 28 atoms): 559 to 1,599 s each on 16 vCPUs (AMD EPYC, Intel Xeon).", "a search by a learned potential (OrbMol-v2, with a cheap continuum and a closed-shell stand-in for the centre), with single points and forces by B3LYP-D4 in C-PCM water in PySCF, 2 runs (23 to 25 atoms): 475 to 557 s each on 16 vCPUs (AMD EPYC).", "relaxation of the likeliest forms by B3LYP-D4 in C-PCM water, in PySCF, 2 runs (23 atoms): 319 to 911 s each on 8 vCPUs (AMD EPYC).", "a search by a learned potential (OrbMol-v2, with a cheap continuum), with single points by B3LYP-D4 in C-PCM water in PySCF, 2 runs (3 to 5 atoms): 18 to 40 s each on 8 vCPUs (AMD EPYC).", "relaxation of the likeliest forms by B3LYP-D4 in C-PCM water, in PySCF, 2 runs (3 to 5 atoms): 17 to 33 s each on 4 vCPUs (AMD EPYC).", "vibrations by B3LYP-D4 in C-PCM water, in PySCF, 2 runs (3 to 5 atoms): 5 to 11 s each on 4 vCPUs (AMD EPYC).", "def2-TZVPD single points in PySCF, in four functionals in SMD water, and in ωB97M-V also in C-PCM and a vacuum, 16 runs (3 to 26 atoms): 11 to 1,737 s each on 4 vCPUs (AMD EPYC).", "vibrations by B3LYP-D4 in C-PCM water, in PySCF, 5 runs (23 to 26 atoms): 670 to 986 s each on 16 vCPUs (AMD EPYC, Intel Xeon).", "a search of outer waters by a learned potential (OrbMol-v2, with a cheap continuum), 5 runs (41 to 61 atoms): 557 to 1,094 s each on 32 vCPUs (AMD EPYC).", "relaxation with outer waters by B3LYP-D4 in C-PCM water, in PySCF, 2 runs (59 to 61 atoms): 1,060 to 1,158 s each on 32 vCPUs (AMD EPYC).", "vibrations with outer waters by B3LYP-D4 in C-PCM water, in PySCF, 11 runs (41 to 61 atoms): 809 to 3,782 s each on 32 vCPUs (AMD EPYC, Intel Xeon).", "def2-TZVPD single points in PySCF, in three functionals in SMD water, 2 runs (59 to 61 atoms): 1,201 to 1,443 s each on 32 vCPUs (AMD EPYC).", "relaxation with outer waters by B3LYP-D4 in C-PCM water, in PySCF, 3 runs (41 atoms): 406 to 604 s each on 16 vCPUs (AMD EPYC).", "def2-TZVPD single points in PySCF, in three functionals in SMD water, 3 runs (41 atoms): 702 to 901 s each on 8 vCPUs (AMD EPYC, Intel Xeon)."]}